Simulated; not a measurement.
{"formula": "CuAu", "space_group": "Pm-3m", "property": "Bader charges", "method": {"name": "r²SCAN, with Bader's analysis of the density", "program": "our DFT code", "known_error": "In our tests on over 100 crystals, our DFT code's and VASP's mean charges of an element differed by 0.01 e in the median, and by about 0.3 e at most, in perchlorates, where our DFT code's match a calculation with all the electrons."}, "notes": ["A Bader charge is not an oxidation state: in a salt it's usually smaller, and in an alloy it also counts how the atoms share the space.", "Our own script averages the atoms' charges, and gives any maximum of the density on a bond between two like atoms of a non-metal or metalloid to those atoms.", "Electrons between the atoms, as in an electride, count as an atom's unless the density has a maximum there.", "The values leave out spin–orbit coupling."], "caution": "The crystal's structure or ground state is in some doubt; see the notes after the results.", "values": {"mean_charges_e": {"Cu": 0.38, "Au": -0.38}, "mean_basin_volumes_Å3": {"Cu": 10.8, "Au": 18.2}}, "structure": {"cell": {"a": 3.073}, "sites": [["Cu", "1a", 0, 0, 0], ["Au", "1b", 0.5, 0.5, 0.5]], "relaxed_in": "r²SCAN", "starting_structure": "a calculated one from the Alexandria database"}, "ground_state": {"method": "r²SCAN", "program": "our DFT code", "energy_above_hull_meV_per_atom": 5, "magnetic_order": "none"}, "notes_on_the_results": {"notes": ["The remaining notes are on the crystal's structure and ground state.", "The crystal lies 5 meV per atom above another structure of this formula, a measured one (COD 9004223) in space group P4/mmm."]}, "run_times": {"this_property": ["Our DFT code, r²SCAN single point with Bader charges (2 atoms, 6,750 k-points): 5 s on 4 vCPUs (Intel Xeon)."]}}